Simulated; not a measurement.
{"formula": "TlCrOsO6", "space_group": "P312", "property": "Mössbauer parameters", "of": {"nucleus": "189Os"}, "method": {"name": "r²SCAN", "program": "dft", "known_error": "These runs use the DFT code's usual PAW data, as the ground state did."}, "notes": ["The parameters are for atoms at rest. Velocities are for the γ ray of 36.2 keV. The coupling is eQVzz, for the ground level's tabulated quadrupole moment Q of +860 mb (Stone, IAEA, INDC(NDS)-0833, 2021).", "The hyperfine field rests on the calculated magnetic order, leaves out its orbital and dipolar parts, which can be as large, and isn't given as a value. It has hardly been tested at this nucleus, and may be several times off.", "The isomer shift is against a source of ¹⁸⁹Ir, from the density at the nucleus by a straight line that is fitted to the measured shifts of 5 sites. So few sites, none of them in an alloy, make the known error itself unsure, and three of them are complex ions, which we calculated in salts of our own choice. We haven't compared this nucleus's calculated couplings with measured ones.", "Spin–orbit coupling is left out, which can move the gradients at and beside Tl and Os. In our tests it moved some heavy elements' by next to nothing, and Bi's in Bi₂Se₃ by over half.", "The gradients are those of the magnetic state, whose order, uneven filling of the orbitals or slight distortion can give a site a gradient or an asymmetry that the structure's symmetry forbids.", "The gradient at Os depends on how its open d shell is filled, which spin–orbit coupling, left out here, can change. In our tests on four salts of Fe with nearly degenerate d orbitals, the splittings were mostly 1.6 to 3 times too large.", "Where the asymmetry is near 1, the signs and Vzz's axis say little.", "The remaining notes are on the crystal's structure and ground state.", "A non-collinear magnetic order, of which none was calculated, may be lower.", "Without a U, r²SCAN can turn an insulating oxide or halide with moments into a metal.", "The magnetic orders were compared without spin–orbit coupling, which is strong on Os, and can change which is lowest.", "r²SCAN can give a metal moments that are too large, or that the real one lacks, and can choose the wrong order."], "caution": "The crystal's structure or ground state is in some doubt; see the notes after the results.", "values": {"sites": {"Os": {"isomer_shift_mm_per_s": -0.78, "quadrupole_coupling_mm_per_s": -2.8, "Vzz_1e21_V_per_m2": -3.93, "asymmetry": 0.87, "Vzz_axis": "at right angles to c", "contact_hyperfine_field_T": null}}}, "structure": {"cell": {"a": 5.109, "c": 4.747}, "sites": [["Tl", "1a", 0, 0, 0], ["Cr", "1d", "1/3", "2/3", 0.5], ["Os", "1f", "2/3", "1/3", 0.5], ["O", "6l", 0.3723, 0.0028, 0.7212]], "relaxed_in": "r²SCAN", "starting_structure": "a calculated one from the Alexandria database"}, "ground_state": {"method": "r²SCAN", "program": "dft", "energy_above_hull_meV_per_atom": 94, "magnetic_order": "antiferromagnetic"}, "notes_on_the_results": {"notes": ["At Os the calculation gives a contact hyperfine field of size 68.3 T.", "By Löwdin's projections in the DFT code, Os's d orbitals hold 5.64 electrons, and dxy + dx²−y² − (dxz + dyz)/2 − dz² is −0.04, with z along the axis of Vzz. These counts move charge from anions to cations, so they compare only between sites with like neighbours, and to about 0.03 electron. A positive imbalance makes Vzz more positive, but uneven p orbitals, which aren't counted, often outweigh it.", "The remaining notes are on the crystal's structure and ground state.", "In its magnetic order, a distortion strains the crystal by up to 0.5% and shifts atoms by up to 0.01 Å, which is averaged out in the structure that is given."]}, "run_times": {"this_property": ["r²SCAN single point with electric field gradients (18 atoms, 936 k-points, spin-polarised): 2.5 min on 16 vCPUs (Intel Xeon).", "r²SCAN single point with electric field gradients on a coarser k-mesh as a check (18 atoms, 486 k-points, spin-polarised): 88 s on 16 vCPUs (Intel Xeon).", "r²SCAN single point (18 atoms, 500 k-points, spin-polarised): 2.3 min on 16 vCPUs (Intel Xeon).", "Together these used 1.7 vCPU-hours."]}}